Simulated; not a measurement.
{"fragment": "Mo(NH2)(CO)", "formula": "MoCH2NO", "face": "β-Mo₂N(001)", "about": "Part of a network of reactions for the thermal atomic layer deposition of Mo2N on itself. The slab was cut from the crystal at rev-vdW-DF2's lattice (a = 4.244, c = 7.987 Å), and is 10.3 Å thick, with its lowest 67% of atoms held and Mo and N outermost. In rev-vdW-DF2 it had the lowest surface energy of 12 endings with the film's own formula, of 8 low-index faces that aren't polar, each in its smallest cell. In rev-vdW-DF2's tests of this slab with Cl, CO and an adatom, a finer k-mesh than the energies' moved an energy of adsorption by up to 0.03 eV (1.3%), a wider cell (where the site was the same) by 0.01 eV (0.4%), and more held layers by 0.01 eV (0.6%), where the percentages are of those energies' mean size. In rev-vdW-DF2 3.5% of the bulk crystal's phonon modes are imaginary, down to 125i cm⁻¹, so it may distort, though this slab didn't. By that functional's static energies this ending would take up more N wherever the film is stable, so a lone fragment here binds to a face that would probably be partly covered. Vibrations are taken on a rigid slab, so by the reduced mass the stretch of a bond to one of its N, other than H's, can be a quarter or more too low. The film is taken to be this form of the crystal, though it may grow in another, or be amorphous.", "method": "Plane-wave PAW DFT. rev-vdW-DF2 made the structures and vibrations, from starts that learned potentials proposed, and r²SCAN+rVV10, optB88-vdW and RPBE are single points on those structures. optB88-vdW is close kin to rev-vdW-DF2, so their agreement shows little, and RPBE has no dispersion, so it binds large fragments too weakly. A star marks what is adsorbed. Each fragment is alone in its cell on a clean face, where a film that grows is crowded and rough. Energies are electronic, with no zero-point energy unless they say so. The slab is Mo72N36, with its lowest 72 atoms held, in a cell of 1.08 nm² by 27.5 Å, with a dipole correction. Its k-mesh is 2×2 shifted for structures and 3×3 shifted for energies, which are extrapolated from a Gaussian smearing of 0.2 eV. Each energy had a search for lower electronic states. rev-vdW-DF2's also tested for a magnet, and the other methods have spin only where it found one. Free molecules and solids were relaxed in rev-vdW-DF2 too, in cells and meshes of their own, and each method has one cutoff for them and the slab. Atoms count as bonded within 1.22 times the sum of their covalent radii plus 0.1 Å, and hollows of different stacking aren't told apart. Wavenumbers are with the slab held still, so by the reduced mass the stretch of a bond to one of its atoms is too low, by up to about half where that atom is much the lighter.", "search": "The learned potential PET-MAD relaxed 112 starts, which were made by docking it at random sites. It then tried 64 changes to the lowest. Another learned potential relaxed 144 more starts. DFT relaxed 5 of the proposed structures.", "known_errors": ["Against 9 binding energies of H, O and small molecules on Ru, Rh and Ir, derived from measurements, the mean absolute error was 0.33 eV (29% of the mean size) in rev-vdW-DF2, 0.49 (43%) in r²SCAN+rVV10, 0.33 (29%) in optB88-vdW and 0.29 (25%) in RPBE. In rev-vdW-DF2, all of them were too strong. RPBE's error is mostly that of NH₃ and two alkanes, which it binds too weakly or not at all. In rev-vdW-DF2, 7 differences between them of over 0.2 eV (0.61 on average) were 25% off, and 100% had the right sign. So rev-vdW-DF2 missed our pass mark (0.2 eV and 25%, with differences under 50% off and 85% right in sign). Trends between faces are barely tested. No measured case had a halogen, a precursor or a large ligand, or was on Mo or a compound.", "In all 26 whole reactions that were checked against tabulated enthalpies (of metal halides, carbonyls and RuO₄), all four methods put the way from the gaseous precursor to the film too far uphill, by a mean 1.6 to 1.9 eV a molecule (47% to 57% of the mean size). Their spread doesn't show this error, and how it's shared among the steps is unknown.", "A random 75 early fragments were searched again, about three times as hard and from another seed. In rev-vdW-DF2 that found a state over 0.1 eV lower (3% of a mean formation energy) in 6 of them, by at most 0.8 eV. The larger ones among them had had about 50 to 65 starts on PET-MAD, where later ones have 112."], "first_starts_that_became_something_else_on_PET-MAD": {"Mo(NH2)* + CO*": 1}, "formation_energy_eV": {"reaction": "Mo(solid) + CH4(g) + H2O(g) + NH3(g) → Mo(NH2)(CO)* + 3.5 H2(g)", "rev-vdW-DF2": 0.89, "r²SCAN+rVV10": 0.98, "optB88-vdW": 0.7, "RPBE": 2.01, "range": "1.31 eV, 114% of their mean size (0.28 eV without RPBE)", "signs": "agree"}, "in_rev-vdW-DF2": {"bonded": "Mo to 3 Mo and 1 N; C to 2 Mo; O to 1 Mo; N to 1 Mo", "bonds_to_the_slab_Å": {"Mo1–N(s)": [2.03], "Mo1–Mo(s)": [2.32, 2.73, 3.1], "C2–Mo(s)": [2.28, 2.69], "O3–Mo(s)": [2.24], "N4–Mo(s)": [2.22]}, "own_bonds_Å": {"Mo1–C2": 2.03, "C2–O3": 1.25, "Mo1–N4": 2.18, "N4–H5": 1.02, "N4–H6": 1.02}, "bader_charge_e": -0.58, "bader_charges_e": {"Mo1": 0.88, "C2": 0.22, "O3": -1.15, "N4": -1.22, "H5": 0.35, "H6": 0.35}, "work_function_eV": {"clean": 4.15, "with_it": 3.84}, "d_band_centre_of_the_bonded_atoms_when_clean_eV": -0.3, "largest_move_of_a_slab_atom_Å": 0.32, "wavenumbers_cm-1": "96 123 158 173 237 278 331 401 427 440 479 544 703 732 1429 1491 3350 3428", "poses_and_their_eV_above_it_on_the_structures_mesh": [["Mo to 3 Mo and 1 N; C to 2 Mo; O to 1 Mo; N to 1 Mo", 0.0], ["Mo to 3 Mo and 1 N; C to 2 Mo; O to 2 Mo; N to 1 Mo", 0.02], ["Mo to 3 Mo and 1 N; C to 2 Mo; O to 1 Mo; N to 1 Mo", 0.05], ["Mo to 4 Mo; C to 1 Mo; O to 1 Mo; N to 1 Mo", 0.15]], "structure_Å": "Mo1 0.00 0.00 1.56; C2 -1.82 -0.89 1.50; O3 -2.99 -1.22 1.80; N4 1.88 1.00 2.01; H5 2.58 0.46 2.52; H6 1.84 1.93 2.44; Mo(s) -0.83 1.14 -0.28; N(s) 0.99 -0.65 -0.09; Mo(s) 2.31 1.12 -0.17; Mo(s) -0.75 -1.93 -0.22; Mo(s) -3.63 -1.84 -0.25"}, "run_times": ["a search for a fragment's poses with the learned potential PET-MAD (114 atoms): 822 s on 16 vCPUs (AMD EPYC).", "relaxations with a learned potential, and not DFT (114 atoms): 23 s on one shared H100.", "rev-vdW-DF2 relaxation of a slab, 6 runs (108 to 114 atoms): 56 to 1,106 s each on 16 vCPUs (AMD EPYC, Intel Xeon).", "rev-vdW-DF2 single point on a slab, with a search for lower electronic states, 4 runs (108 to 114 atoms): 31 to 3,846 s each on 16 vCPUs (AMD EPYC, Intel Xeon).", "r²SCAN+rVV10 single point on a slab, with a search for lower electronic states, 2 runs (108 to 114 atoms): 227 to 316 s each on 16 vCPUs (AMD EPYC, Intel Xeon).", "optB88-vdW single point on a slab, with a search for lower electronic states, 2 runs (108 to 114 atoms): 95 to 188 s each on 16 vCPUs (AMD EPYC, Intel Xeon).", "RPBE single point on a slab, with a search for lower electronic states, 2 runs (108 to 114 atoms): 99 to 122 s each on 16 vCPUs (Intel Xeon).", "rev-vdW-DF2 force constants of an adsorbate by finite differences in the DFT code (114 atoms): 1,334 s on 16 vCPUs (AMD EPYC)."]}